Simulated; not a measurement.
{"formula": "Ba3Zn6Si4TeO20", "space_group": "C2/m", "property": "electric field gradients and quadrupole couplings", "method": {"name": "r²SCAN", "program": "dft", "known_error": "In our tests on 74 crystals, 83 quadrupole couplings of various elements lay typically 10% from the measured ones, and within 25% four times in five, though small ones can be far off."}, "notes": ["The gradients are for atoms at rest. Vzz is the tensor's principal value of largest size. A coupling is the size of eQVzz/h, for the isotope's tabulated quadrupole moment Q (Stone, IAEA, INDC(NDS)-0833, 2021). A site's number counts its element's sites in the structure's order.", "Spin–orbit coupling is left out, which can move the gradients at and beside Te. In our tests it moved some heavy elements' by next to nothing, and Bi's in Bi₂Se₃ by over half.", "The remaining notes are on the crystal's structure and ground state.", "The gap in r²SCAN is typically 20 to 30% too narrow, by our tests."], "caution": "Some of these results are doubtful; see the notes after them.", "values": {"sites": {"Ba1": {"Vzz_1e21_V_per_m2": -14.4, "asymmetry": 0.23, "isotope": "137Ba", "quadrupole_coupling_size_MHz": 81.9, "highest_NQR_line_MHz": 41.3}, "Ba2": {"Vzz_1e21_V_per_m2": 13.3, "asymmetry": 0.94, "isotope": "137Ba", "quadrupole_coupling_size_MHz": 75.9, "highest_NQR_line_MHz": 43.2}, "Zn1": {"Vzz_1e21_V_per_m2": -3.5, "asymmetry": 0.3, "Vzz_axis": "at 14° to its shortest bond (to O)", "isotope": "67Zn", "quadrupole_coupling_size_MHz": 10.3, "highest_NQR_line_MHz": 3.05}, "Zn2": {"Vzz_1e21_V_per_m2": 3.82, "asymmetry": 0.52, "Vzz_axis": "at 77° to its shortest bond (to O)", "isotope": "67Zn", "quadrupole_coupling_size_MHz": 11.3, "highest_NQR_line_MHz": 3.22}, "Si": {"Vzz_1e21_V_per_m2": 2.96, "asymmetry": 0.05}, "Te": {"Vzz_1e21_V_per_m2": -10.2, "asymmetry": 0.01}, "O1": {"Vzz_1e21_V_per_m2": 6.99, "asymmetry": 0.38, "isotope": "17O", "quadrupole_coupling_size_MHz": 4.33, "highest_NQR_line_MHz": 1.26}, "O2": {"Vzz_1e21_V_per_m2": 10.3, "asymmetry": 0.34, "isotope": "17O", "quadrupole_coupling_size_MHz": 6.37, "highest_NQR_line_MHz": 1.87}, "O3": {"Vzz_1e21_V_per_m2": 8.83, "asymmetry": 0.88, "isotope": "17O", "quadrupole_coupling_size_MHz": 5.47, "highest_NQR_line_MHz": 1.47}, "O4": {"Vzz_1e21_V_per_m2": -5.06, "asymmetry": 0.84, "isotope": "17O", "quadrupole_coupling_size_MHz": 3.13, "highest_NQR_line_MHz": 0.85}, "O5": {"Vzz_1e21_V_per_m2": 4.99, "asymmetry": 0.62, "isotope": "17O", "quadrupole_coupling_size_MHz": 3.09, "highest_NQR_line_MHz": 0.871}, "O6": {"Vzz_1e21_V_per_m2": 6.21, "asymmetry": 0.46, "isotope": "17O", "quadrupole_coupling_size_MHz": 3.84, "highest_NQR_line_MHz": 1.11}}}, "structure": {"cell": {"a": 15.968, "b": 11.499, "c": 5.139, "beta": 107.24}, "sites": [["Ba", "2a", 0, 0, 0], ["Ba", "4i", 0.2873, 0, 0.2514], ["Zn", "4h", 0, 0.3444, 0.5], ["Zn", "8j", 0.1435, 0.2798, 0.1717], ["Si", "8j", 0.1498, 0.131, 0.6575], ["Te", "2b", 0, 0.5, 0], ["O", "4i", 0.1101, 0, 0.5346], ["O", "4i", 0.4298, 0, 0.633], ["O", "8j", 0.0707, 0.3818, 0.8931], ["O", "8j", 0.09, 0.2258, 0.4488], ["O", "8j", 0.141, 0.1362, 0.9639], ["O", "8j", 0.2493, 0.3657, 0.3406]], "relaxed_in": "r²SCAN", "starting_structure": "a calculated one from the Materials Project"}, "ground_state": {"method": "r²SCAN", "program": "dft", "energy_above_hull_meV_per_atom": 0, "magnetic_order": "none"}, "notes_on_the_results": {"notes": ["Where the asymmetry is near 1, Vzz's sign and axis say little."]}, "run_times": {"this_property": ["r²SCAN single point with electric field gradients (34 atoms, 96 k-points): 19 s on 16 vCPUs (AMD EPYC)."]}}